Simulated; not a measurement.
{"formula": "SrFeF5", "space_group": "Immm", "property": "magnetic ground state among collinear orders", "method": {"name": "r²SCAN+U (U = 2.5 eV on Fe)", "program": "dft", "known_error": "On oxides and halides with a U in our tests, it told rightly whether a magnet has a net moment or is an antiferromagnet in 158 of 184, missed measured ordered moments by 0.3 μB on average, and gave an order to 10 of 11 that really have none. Its competing phases and elements may have used any of our builds. Put on one zero, their energies agreed within 0.13 meV per atom in nine of ten, but about one magnetic run in fifty ended in another state."}, "notes": ["The moments are spins alone, and a site's is that within a sphere whose radius is about 0.4 of its atom's shortest bond.", "A label such as F3 counts that element's sites, in the structure's order.", "In our tests on five chlorides and bromides, the gap in r²SCAN with a U was up to 1.5 eV too narrow. We have tested no fluoride, whose gap may be several eV too narrow."], "caution": "Some of these results are doubtful; see the notes after them.", "values": {"magnetic_order": "antiferromagnetic", "kind_of_order_is_decided_in_this_method": true, "net_moment_μB_per_formula_unit": 0.0, "site_moments_μB": {"Fe": [4.05, -4.05], "F3": [0.1, -0.1], "F2": [0.08, -0.08]}, "list_of_orders": [{"order": "the ground state's order (spins opposed in all of the Fe–Fe pairs at 3.99 Å, half at 5.79 Å and all at 6.76 Å)", "energy_meV_per_magnetic_atom": -51}, {"order": "spins opposed in all of the Fe–Fe pairs at 3.99 Å, half at 5.79 Å and none at 6.76 Å", "energy_meV_per_magnetic_atom": -51}, {"order": "spins opposed in none of the Fe–Fe pairs at 3.99 Å, half at 5.79 Å and all at 6.76 Å", "energy_meV_per_magnetic_atom": -0.9}, {"order": "spins opposed in none of the Fe–Fe pairs at 3.99 Å, all at 5.79 Å and none at 6.76 Å", "energy_meV_per_magnetic_atom": 0.0}, {"order": "parallel spins", "energy_meV_per_magnetic_atom": 0}]}, "structure": {"cell": {"a": 3.977, "b": 6.771, "c": 8.512}, "sites": [["Sr", "2a", 0, 0, 0], ["Fe", "2c", 0.5, 0.5, 0], ["F", "2d", 0.5, 0, 0.5], ["F", "4h", 0, 0.2882, 0.5], ["F", "4i", 0, 0, 0.2782]], "relaxed_in": "r²SCAN+U (U = 2.5 eV on Fe)", "starting_structure": "a calculated one from the Open Quantum Materials Database"}, "ground_state": {"method": "r²SCAN+U", "program": "dft", "energy_above_hull_meV_per_atom": 45}, "notes_on_the_results": {"notes": ["By their coarse meshes of k-points, the list's energies can be several meV off.", "The crystal's relaxation began in space group P-1 with 7 atoms in the primitive cell, and ended within 0.03 Å of the higher symmetry of space group Immm.", "The crystal lies 45 meV per atom above another structure of this formula, a measured one (COD 1525539) in space group P2_1/c.", "Spins are opposed in all of the Fe–Fe pairs at 3.98 Å. The spins form alternating (110) layers, 3.4 Å apart. The pairs that F bridges at over 140° are Fe–F–Fe at 3.98 Å (180°), all opposed.", "This is the lowest state found from ten collinear starts. The list's distances and energies, per Fe, are from rougher runs with fewer k-points, on the structure relaxed from parallel spins. With the two compared states relaxed and with the full k-points, this state lies 52 meV per Fe below parallel spins. The list leaves out the state without moments, which lies at +3491."]}}